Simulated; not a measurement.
{"formula": "Rb3Lu(BO3)2", "space_group": "P-3m1", "property": "electric field gradients and quadrupole couplings", "method": {"name": "r²SCAN", "program": "dft", "known_error": "In our tests on 74 crystals, 83 quadrupole couplings of various elements lay typically 10% from the measured ones, and within 25% four times in five, though small ones can be far off."}, "notes": ["The gradients are for atoms at rest. Vzz is the tensor's principal value of largest size. A coupling is the size of eQVzz/h, for the isotope's tabulated quadrupole moment Q (Stone, IAEA, INDC(NDS)-0833, 2021). A site's number counts its element's sites in the structure's order.", "Spin–orbit coupling is left out, which can move the gradients at and beside Lu. In our tests it moved some heavy elements' by next to nothing, and Bi's in Bi₂Se₃ by over half.", "The remaining notes are on the crystal's structure and ground state.", "The gap in r²SCAN is typically 20 to 30% too narrow, by our tests."], "values": {"sites": {"Rb1": {"Vzz_1e21_V_per_m2": -10.8, "asymmetry": 0.0, "isotope": "87Rb", "quadrupole_coupling_size_MHz": 34.7, "highest_NQR_line_MHz": 17.4}, "Rb2": {"Vzz_1e21_V_per_m2": 14.0, "asymmetry": 0.0, "isotope": "87Rb", "quadrupole_coupling_size_MHz": 45.1, "highest_NQR_line_MHz": 22.5}, "Lu": {"Vzz_1e21_V_per_m2": 7.22, "asymmetry": 0.0, "isotope": "175Lu", "quadrupole_coupling_size_MHz": 610, "highest_NQR_line_MHz": 131}, "B": {"Vzz_1e21_V_per_m2": 2.66, "asymmetry": 0.0, "Vzz_axis": "along c", "isotope": "11B", "quadrupole_coupling_size_MHz": 2.61, "highest_NQR_line_MHz": 1.3}, "O": {"Vzz_1e21_V_per_m2": -7.15, "asymmetry": 0.64, "isotope": "17O", "quadrupole_coupling_size_MHz": 4.43, "highest_NQR_line_MHz": 1.24}}}, "structure": {"cell": {"a": 5.555, "c": 7.04}, "sites": [["Rb", "1a", 0, 0, 0], ["Rb", "2d", "1/3", "2/3", 0.2419], ["Lu", "1b", 0, 0, 0.5], ["B", "2d", "1/3", "2/3", 0.6841], ["O", "6i", 0.1891, 0.8109, 0.6852]], "relaxed_in": "r²SCAN", "starting_structure": "a guess, made by putting other elements into another crystal's structure, and relaxing or resizing it with learned potentials"}, "ground_state": {"method": "r²SCAN", "program": "dft", "energy_above_hull_meV_per_atom": 0, "magnetic_order": "none"}, "notes_on_the_results": {"notes": ["By Löwdin's projections, B's p orbital along the axis of Vzz holds 0.59 electrons, and the two across it 0.65 each on average. These counts move charge from anions to cations, so they compare only between sites with like neighbours, and to about 0.03 electron. In our tests an imbalance of under 0.2 electron followed the gradient poorly."]}, "run_times": {"this_property": ["r²SCAN single point with electric field gradients (12 atoms, 288 k-points): 19 s on 4 vCPUs (Intel Xeon).", "r²SCAN single point (12 atoms, 288 k-points): 19 s on 4 vCPUs (Intel Xeon).", "Together these used 2.5 vCPU-minutes."]}}